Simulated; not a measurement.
{"formula": "Mn3VTe8", "space_group": "R-3m", "property": "one free layer's structure and bands, and the energy to peel it off the crystal", "method": {"name": "r²SCAN+rVV10", "program": "dft", "known_error": "Layers with moments or a Hubbard U are all but untested against measurement, and in our tests of r²SCAN+rVV10 on others its exfoliation energies lay within the wide scatter of measurements for three crystals and 35% under the one measurement for a fourth, and of gapless layers only graphene has been compared, whose work function it put 0.3 eV too low."}, "notes": ["The layer's values leave out spin–orbit coupling.", "The free layer keeps the order of spins that it has within the crystal, and no other was tried.", "r²SCAN can give a metal moments that the real one lacks, so the layer's may be false, and so may the bands that it has with them.", "The shortest contact between the crystal's layers is Te–Te.", "The layer was relaxed with about 14 Å of vacuum between its images, keeping its symmetry, and wasn't tested for distortions or unstable vibrations. Its cell is converged to about 0.3% by its stress, with any steps made between relaxations in fixed cells.", "The space group and the ground state are the bulk crystal's, as are the sizes of the errors in the later notes, though their warnings about the method hold for the layer too.", "The remaining notes are on the crystal's structure and ground state.", "r²SCAN+rVV10 can give a metal moments that are too large, or that the real one lacks, and can choose the wrong order."], "caution": "Some of these results are doubtful; see the notes after them.", "values": {"exfoliation_energy_meV_per_Å2": 23.4, "exfoliation_energy_meV_per_atom": 98, "exfoliation_energy_from_a_better_stacking_meV_per_Å2": 25.1, "layer_band_gap_eV": 0.0, "layer_states_at_fermi_level_per_eV_per_atom": 0.41, "layer_work_function_eV": 5.01, "layer_magnetic_order": "ferromagnetic", "layer_net_moment_μB_per_formula_unit": 10.67, "layer_thickness_between_outermost_nuclei_Å": 3.21, "layer_strain_when_freed_percent": -1.2, "layer_spacing_in_the_crystal_Å": 6.39, "shortest_contact_between_layers_Å": 3.93}, "structure": {"free_layer": {"layer_group_in_its_standard_setting": "p-3m1", "cell": {"a": 7.547, "b": 7.547, "gamma": 120.0}, "columns": ["element", "x", "y", "height_Å", "moment_within_its_sphere_μB"], "atoms": [["Mn", 0.0, 0.5, 0.0, 3.53], ["Mn", 0.5, 0.0, 0.0, 3.53], ["Mn", 0.5, 0.5, 0.0, 3.53], ["V", 0.0, 0.0, 0.0, 1.78], ["Te", 0.3341, 0.167, -1.603, -0.18], ["Te", 0.833, 0.167, -1.603, -0.18], ["Te", 0.833, 0.6659, -1.603, -0.18], ["Te", 0.3333, 0.6667, -1.577, -0.17], ["Te", 0.6667, 0.3333, 1.577, -0.17], ["Te", 0.167, 0.3341, 1.603, -0.18], ["Te", 0.167, 0.833, 1.603, -0.18], ["Te", 0.6659, 0.833, 1.603, -0.18]], "relaxed_in": "r²SCAN+rVV10"}, "bulk_crystal": {"cell": {"a": 7.64, "c": 19.168}, "sites": [["Mn", "9d", 0.5, 0, 0.5], ["V", "3b", 0, 0, 0.5], ["Te", "6c", 0, 0, 0.2477], ["Te", "18h", 0.1666, 0.8334, 0.0847]], "relaxed_in": "r²SCAN+rVV10", "starting_structure": "a calculated one from the Alexandria database"}}, "ground_state": {"method": "r²SCAN+rVV10", "program": "dft", "energy_above_hull_meV_per_atom": 30, "magnetic_order": "ferromagnetic", "kind_of_order_is_decided_in_this_method": false}, "notes_on_the_results": {"notes": ["By an estimate from runs of rigid layers, the crystal would gain 1.7 meV/Å² by sliding its layers to another stacking.", "The remaining notes are on the crystal's structure and ground state.", "The magnetic order is undecided, since the lowest states are too close to rank with confidence."]}, "run_times": {"this_property": ["r²SCAN+rVV10 single point, 10 runs (12 atoms, spin-polarised): from 14 s (64 k-points, cell with vacuum) to 2.1 min (704 k-points) on 16 vCPUs (AMD EPYC), summing to 11 min.", "r²SCAN+rVV10 relaxation in a fixed cell, 3 runs (12 atoms, 64 k-points, spin-polarised, cell with vacuum): from 20 s to 21 s (both of those: 4 steps) on 16 vCPUs (AMD EPYC), summing to 61 s.", "r²SCAN+rVV10 single point with band energies (12 atoms, 64 k-points, bands at 51 k-points, spin-polarised, cell with vacuum): 43 s on 16 vCPUs (AMD EPYC).", "Together these used 3.3 vCPU-hours."]}}